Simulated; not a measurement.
{"formula": "FrFe2Cl8", "space_group": "C2/m", "property": "altermagnetism and spin splitting", "method": {"name": "r²SCAN+U+rVV10 (U = 2.5 eV on Fe)", "program": "dft", "known_error": "Its classing of a given order agreed with a second analysis for all 137 antiferromagnets in our tests, so it is as sure as the calculated order and structure."}, "notes": ["In the calculated order, spins are opposed in all of the Fe–Fe pairs at 4.88 Å and in none at 5.31 Å. The real crystal's pattern can be another.", "The values leave out spin–orbit coupling.", "The remaining notes are on the crystal's structure and ground state.", "Nearly all the compounds of Fr from which the hull is built are copies of like elements' compounds, so a missing competing phase is likelier than usual.", "r²SCAN+U+rVV10 can choose the wrong magnetic order, or give one to a crystal that really has none."], "caution": "The crystal's structure or ground state is in some doubt; see the notes after the results.", "values": {"is_altermagnet": false, "largest_spin_moment_within_a_sphere_μB": 3.8}, "structure": {"cell": {"a": 12.709, "b": 6.363, "c": 9.111, "beta": 112.96}, "sites": [["Fr", "2a", 0, 0, 0], ["Fe", "4i", 0.2213, 0, 0.6837], ["Cl", "4i", 0.1553, 0, 0.425], ["Cl", "4i", 0.408, 0, 0.7934], ["Cl", "8j", 0.157, 0.2644, 0.7802]], "relaxed_in": "r²SCAN+U+rVV10 (U = 2.5 eV on Fe)", "starting_structure": "a guess, made by putting other elements into another crystal's structure, with its cell estimated from like compounds, by learned potentials and a fit to DFT's volumes"}, "ground_state": {"method": "r²SCAN+U+rVV10", "program": "dft", "energy_above_hull_meV_per_atom": 107, "magnetic_order": "antiferromagnetic"}, "notes_on_the_results": {"notes": ["It isn't an altermagnet, since a translation takes one spin's atoms to the other's, which makes the two spins' bands the same at every k-point. None of the orders that were searched is one.", "The remaining notes are on the crystal's structure and ground state.", "The crystal's relaxation moved far from the starting structure.", "The ground state's Fermi level lies about 0.5 eV below a gap of about 2.0 eV, with 2 holes between them for every 22 atoms.", "The crystal comes out as a metal with its U, which suits insulators: a U favours moments, and an order of charges or orbitals that would open a gap can be missed."]}}